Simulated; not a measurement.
{"formula": "ZnAlPSe", "space_group": "R3m", "property": "point defect", "of": {"defect": "C on P's site"}, "method": {"name": "DD-RSH-CAM supercell at one k-point, with the atoms held where r²SCAN left them after a search in PBEsol, and corrected for its size", "program": "VASP 6.6.1, with our DFT code for the band gap and the permittivities, and pydefect 0.10.1 for the correction", "known_error": "Four deep acceptors' levels were 0.4 to 1.2 eV deeper than measured."}, "notes": ["Charges from +1 to −1 were calculated, in a supercell of 48 atoms whose images lie 10.4 Å apart. There, at one mean-value k-point, away from Γ, VASP relaxed eight defect structures with PBEsol, and then, with r²SCAN, the best at each charge that the defect held. A relaxation stops, often at its first step in the second functional, once it is predicted to gain under 4 meV more in the first or 8 meV in the second, and that gain is counted. One that runs out of steps may have up to 50 meV left. The size correction (after Kumagai and Oba) uses a static permittivity of 9.4 to 9.6 by axis.", "Only the nearest neighbours are listed, so longer bonds may be left out.", "A shallow level's depth isn't the hybrid's own, since the model takes its mass and permittivity from the study in r²SCAN.", "The remaining notes are on the crystal's structure and ground state.", "The gap in r²SCAN is typically 20 to 30% too narrow, by our tests."], "caution": "Some of these results are doubtful; see the notes after them.", "structure": {"cell": {"a": 3.924, "c": 19.337}, "sites": [["Zn", "3a", 0, 0, 0], ["Al", "3a", 0, 0, 0.4908], ["P", "3a", 0, 0, 0.1207], ["Se", "3a", 0, 0, 0.617]], "relaxed_in": "r²SCAN", "starting_structure": "a calculated one, made by putting other elements into a structure from the Materials Project or the Crystallography Open Database and relaxing it with the learned potential PET-OMat"}, "values": {"host_band_gap_eV": 3.22, "stable_charges": [0, -1], "transition_levels": [{"charges": "0/-1", "above_valence_band_eV": 0.09, "below_conduction_band_eV": 3.12, "kind": "shallow acceptor"}]}, "ground_state": {"method": "r²SCAN", "program": "our DFT code", "energy_above_hull_meV_per_atom": 9, "magnetic_order": "none"}, "notes_on_the_results": {"notes": ["VASP then ran DD-RSH-CAM on two of the defect's structures and on the perfect cell, with the atoms held. Those are the states that were stable in r²SCAN or might become so, and the hybrid hasn't tested any other charge. The valence-band top is the perfect cell's highest level, moved by r²SCAN's step from its k-point to the true top, and the gap of 3.2 eV is DD-RSH-CAM's by our DFT code. DD-RSH-CAM's share of exact exchange falls from 100% at short range to 15% at long range, which is the inverse of the crystal's electronic permittivity, and is half way between at 0.4 Å.", "As the Fermi level rises through the gap, the defect's charge goes from 0 to −1. (0/−1) is shallow: no deeper state of its hole was found, and a hydrogen-like model with a calculated band mass of 0.62 free-electron masses binds it by roughly 0.094 eV. No positive state was found to be stable in the gap.", "Counting from the valence-band top, the study from r²SCAN's energies, in HSE06's gap of 2.9 eV, has (0/−1) shallow, about 0.094 eV from the valence-band top by a hydrogen-like model.", "At a charge of −1, it has 3 Al at 2.00 Å and 1 Zn at 2.03 Å, where P had 1 Zn at 2.33 Å and 3 Al at 2.37 Å.", "In DD-RSH-CAM some of the charge is in a band at a charge of 0, so that state is left out.", "These further numbers aren't settled. A state at a charge of 0 isn't counted, since some of the charge is in a band. If it is counted, then by DD-RSH-CAM's own states, at 0 and −1, (0/−1) lies 0.46 eV above the valence-band top. The energy of so spread a hole depends on the cell. At its one k-point, the perfect crystal's highest filled level lies 0.10 eV below the valence-band top, and the hole gains up to 0.26 eV by exchange with itself."]}, "run_times": {"this_property": ["Our DFT code, r²SCAN DFPT permittivity and Born charges with their ground state (4 atoms, 196 k-points, further k-points of its own for the field's response): 23 s on 4 vCPUs (AMD EPYC).", "Our DFT code, RPA@r²SCAN dielectric matrix at one q-point with its ground state (4 atoms, 4 k-points, 772 empty bands, 150 eV screening cutoff): 8 s on 4 vCPUs (AMD EPYC).", "Our DFT code, DD-RSH-CAM single point (4 atoms, 108 k-points): 16 s on 16 vCPUs (AMD EPYC).", "Our DFT code, r²SCAN single point (4 atoms, 108 k-points): 4 s on 4 vCPUs (Intel Xeon 6975P-C).", "Our DFT code, HSE06 single point (4 atoms, 108 k-points): 13 s on 16 vCPUs (AMD EPYC).", "Our DFT code, r²SCAN single point with band energies (4 atoms, 256 k-points, bands at 4 k-points): 7 s on 4 vCPUs (AMD EPYC).", "Our DFT code, r²SCAN DFPT Γ-point phonons, permittivity and Born charges with their ground state (4 atoms, 196 k-points, further k-points of its own for the field's response): 34 s on 4 vCPUs (AMD EPYC).", "pydefect, finite-size charge corrections, 8 runs: 2 to 3 s each on 4 vCPUs (AMD EPYC), summing to 17 s.", "Its runs, timed or not, include those on the perfect crystal, and the semilocal search for the defect's structures."]}}